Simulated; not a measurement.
{"formula": "SrTiTeO6", "space_group": "P312", "property": "second-order optical susceptibility", "method": {"name": "r²SCAN perturbation theory to third order, for the electrons at low frequency with the ions held", "program": "The DFT code, with our own scripts for the figures over directions", "known_error": "In our tests on 17 crystals with gaps over 1.5 eV in r²SCAN, a main entry was typically 15% from the one measured with infrared light and at worst 3 times it, in NaNO₂, and small entries were far rougher."}, "notes": ["The response has local fields but no excitons, and keeps r²SCAN's own gap, which is about 3.1 eV on its k-mesh, though a mesh can miss the band edges.", "d is half of χ⁽²⁾, in Voigt's notation with x along a and z along c. Symmetry, and Kleinman's at low frequency, gives the entries that aren't listed, and all change sign in the inverted crystal.", "A powder's d is Kurtz and Perry's root mean square over orientations, which ignores phase matching. The largest d is a size, without its sign.", "Miller's ratio is the powder's d over the cube of the mean linear susceptibility.", "A direction in square brackets is a lattice vector's.", "The values leave out spin–orbit coupling.", "The remaining notes are on the crystal's structure and ground state.", "In a wide-gap oxide of Ti, V, Nb, Ta, Mo or W, the gap in r²SCAN is typically 0 to 15% below the measured edge of absorption, by our tests."], "structure": {"cell": {"a": 5.198, "c": 5.355}, "sites": [["Sr", "1a", 0, 0, 0], ["Ti", "1d", "1/3", "2/3", 0.5], ["Te", "1f", "2/3", "1/3", 0.5], ["O", "6l", 0.3852, 0.006, 0.7019]], "relaxed_in": "r²SCAN", "starting_structure": "a calculated one, made by putting other elements into a structure from the Materials Project or the Crystallography Open Database and relaxing it with the learned potential PET-OMat"}, "values": {"powder_d_pm_per_V": 2.5, "largest_d_with_pump_and_harmonic_polarised_alike_pm_per_V": 3.62, "light_polarised_for_that_d": "along [1 −1 0]", "d_pm_per_V": {"d22": 3.62}, "refractive_indices_for_light_polarised": {"across c": 2.031, "along c": 1.725}, "miller_ratio_pm_per_V": 0.121}, "ground_state": {"method": "r²SCAN", "program": "dft", "energy_above_hull_meV_per_atom": 0, "magnetic_order": "none"}, "run_times": {"this_property": ["r²SCAN DFPT Raman tensors and χ⁽²⁾ with their ground state (9 atoms, 3×3×3 k-mesh, 4×4×4 k-mesh for the density and further k-points of its own for the field's response): 32 s on 16 vCPUs (AMD EPYC)."]}}